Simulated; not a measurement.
{"formula": "Sn4GeS6", "space_group": "Cc", "property": "Bader charges", "method": {"name": "r²SCAN+rVV10, with Bader's analysis of the density", "program": "our DFT code", "known_error": "In our tests on over 100 crystals, our DFT code's and VASP's mean charges of an element differed by 0.01 e in the median, and by about 0.3 e at most, in perchlorates, where our DFT code's match a calculation with all the electrons."}, "notes": ["Sites are numbered by element in the order of the structure's list, and are given only where an element's atoms differ by 0.05 e or more.", "A Bader charge is not an oxidation state: in a salt it's usually smaller, and in an alloy it also counts how the atoms share the space.", "Our own script averages the atoms' charges, and gives any maximum of the density on a bond between two like atoms of a non-metal or metalloid to those atoms.", "The values leave out spin–orbit coupling.", "The remaining notes are on the crystal's structure and ground state.", "The gap in r²SCAN+rVV10 is typically 20 to 30% too narrow, by our tests."], "structure": {"cell": {"a": 16.322, "b": 6.923, "c": 13.354, "beta": 125.59}, "sites": [["Sn", "4a", 0, 0.043, 0], ["Sn", "4a", 0.0267, 0.4002, 0.2954], ["Sn", "4a", 0.1804, 0.1948, 0.8034], ["Sn", "4a", 0.3247, 0.3132, 0.1936], ["Ge", "4a", 0.2692, 0.2077, 0.5893], ["S", "4a", 0.0296, 0.223, 0.845], ["S", "4a", 0.1093, 0.2663, 0.5205], ["S", "4a", 0.1441, 0.1423, 0.2146], ["S", "4a", 0.3124, 0.4559, 0.5287], ["S", "4a", 0.3078, 0.0609, 0.0319], ["S", "4a", 0.3632, 0.1766, 0.7916]], "relaxed_in": "r²SCAN+rVV10", "starting_structure": "a calculated one from the Alexandria database"}, "values": {"mean_charges_e": {"Sn": 1.05, "Ge": 1.41, "S": -0.93}, "charges_of_unlike_sites_e": {"S1": -1.02, "S2": -0.9, "S3": -0.99, "S4": -0.89, "S5": -0.89, "S6": -0.91}, "mean_basin_volumes_Å3": {"Sn": 27.0, "Ge": 12.4, "S": 30.5}}, "ground_state": {"method": "r²SCAN+rVV10", "program": "our DFT code", "energy_above_hull_meV_per_atom": 110, "magnetic_order": "none"}, "run_times": {"this_property": ["Our DFT code, r²SCAN+rVV10 single point with Bader charges (22 atoms, 72 k-points): 32 s on 16 vCPUs (AMD EPYC)."]}}